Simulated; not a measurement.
{"material": "amorphous Si₆₉Mg₃₁ oxide", "family": "silicate glasses and oxynitrides", "design": {"base": "Si", "second": "Mg", "second_percent": 31, "third": null, "third_percent": 0, "fourth": null, "fourth_percent": 0, "nitrogen": 0}, "nominal_atomic_percent": {"Mg": 11.52, "O": 62.83, "Si": 25.65}, "method": "One cell of this glass, which learned potentials quenched from the melt and DFT then relaxed. One cell's values scatter about the glass's. Springs kept the hot anions from pairing. So fast a quench leaves more disorder than a real glass has, and the composition may really crystallise or unmix. VASP then calculated the cells in r²SCAN+rVV10 at one k-point, without spin. A cell counts as relaxed if no force is over 0.15 eV/Å. A learned potential proposes how the ions follow a strain or a field, and directions in which it slides are pinned. That can leave one cell's modulus a fifth too high. The moduli are Voigt's averages, an upper bound. Neighbours are counted within 1.32 times the cation's usual distance to its three nearest anions, and their means are over the cations. The mean bond length averages each kind of bond's median. The formation energy is from the elements' crystals and molecules, whose runs had their own cutoff and k-meshes, with no correction. The electrons' responses are plain r²SCAN's. The spectrum is of independent electrons on a finer mesh, with the empty bands raised by HSE06's shift. Tauc's line is fitted where α is 30,000 to 200,000 per cm, and no gap is given where it ends well below the cells' lowest transitions. The index is at 633 nm, from ε∞ in a finite field, with that spectrum's dispersion.", "check_against_measurements": {"summary": "Against measurements on dense films and bulk glasses of oxides and oxynitrides, this method's mean error, and its root-mean-square error in a change, were: density 1% low and 5% (45 cases); Young's modulus 18% low and 21% (29 cases); index 1% high and 3% (34 cases); dielectric constant κ 3% low and 37% (76 cases); Tauc gap 13% low and 23% (31 cases, and 1 with no value). Over amorphous materials of all sorts, they were 1% high and 2% for 50 bond lengths, and 1% high and 13% for 53 coordination numbers. No formation energy or thermal conductivity was compared.", "properties": {"density": {"bar": "met", "least_change_taken_as_resolved": "12%"}, "Young's modulus": {"bar": "missed, with an error in a change of 21% (23% among films), against a bar of 11% and 64% for predicting no change", "least_change_taken_as_resolved": "26%"}, "refractive index": {"bar": "missed, with an error in a change of 4.1% among films, against a bar of 3.5% and 19% for predicting no change", "least_change_taken_as_resolved": "7%"}, "dielectric constant κ": {"bar": "missed, with an error in a change of 37% (45% among films), against a bar of 15% and 90% for predicting no change", "least_change_taken_as_resolved": "57%"}, "Tauc gap": {"bar": "missed, with an error in a change of 23%, against a bar of 9% and 39% for predicting no change", "least_change_taken_as_resolved": "26%"}, "mean bond length": {"bar": "missed, with an error in a change of 2.7% among films, against a bar of 2% and 22% for predicting no change", "least_change_taken_as_resolved": "4%"}, "mean coordination number": {"bar": "missed, with an error in a change of 13% (15% among films), against a bar of 10% and 69% for predicting no change", "least_change_taken_as_resolved": "17%"}}}, "atoms_in_the_cell": {"Mg": 12, "O": 64, "Si": 26}, "density_g_per_cm3": 2.488, "youngs_modulus_gpa": 73.082, "mean_coordination": 4.237, "mean_bond_length_angstrom": 1.769, "formation_energy_ev_per_atom": -2.971, "static_dielectric_constant": 5.775, "refractive_index": 1.531, "tauc_gap_ev": 6.092, "bulk_modulus_gpa": 56.403, "shear_modulus_gpa": 28.458, "electronic_dielectric_constant": 2.314, "hse06_gap_between_levels_at_gamma_ev": 5.623, "failures": [], "structure_from_the_learned_potential": {"cubic_cell_side_angstrom": 11.127, "positions_angstrom": {"Mg": [[7.1, 10.187, 9.664], [2.48, 5.851, 6.031], [6.069, 8.375, 7.14], [8.542, 5.074, 7.499], [9.05, 8.376, 6.548], [0.652, 4.94, 9.918], [2.313, 2.312, 10.883], [2.929, 8.895, 6.962], [0.395, 10.233, 8.657], [0.25, 4.061, 6.877], [6.053, 4.463, 9.575], [5.451, 2.981, 6.905]], "O": [[2.426, 4.175, 10.187], [7.585, 6.976, 6.554], [4.397, 8.648, 3.662], [5.74, 3.912, 5.284], [4.542, 10.685, 2.13], [10.865, 3.592, 8.895], [2.196, 8.754, 5.214], [6.206, 7.041, 4.246], [8.805, 7.748, 4.532], [11.066, 8.758, 3.807], [7.626, 9.711, 6.637], [2.71, 7.014, 10.68], [9.496, 3.578, 6.496], [8.003, 5.176, 4.661], [7.438, 5.846, 8.998], [4.733, 9.926, 7.032], [2.942, 4.027, 2.853], [6.208, 0.842, 6.165], [0.371, 3.495, 2.586], [0.629, 10.894, 5.025], [6.698, 4.006, 2.725], [2.081, 10.719, 7.646], [6.568, 8.41, 9.046], [0.042, 2.52, 0.116], [4.15, 11.072, 4.667], [10.254, 6.473, 2.75], [7.187, 3.25, 7.988], [9.163, 8.709, 2.029], [8.837, 2.216, 9.895], [1.196, 1.855, 6.572], [5.683, 10.896, 10.985], [1.694, 6.188, 2.385], [10.97, 5.044, 0.673], [4.475, 7.452, 6.216], [3.862, 1.386, 6.804], [7.513, 0.525, 8.393], [2.108, 4.529, 7.54], [10.516, 2.04, 4.672], [0.44, 6.834, 9.452], [5.349, 6.444, 10.333], [6.088, 2.001, 9.855], [1.76, 7.256, 7.265], [1.407, 9.28, 9.948], [7.747, 7.404, 0.096], [1.871, 1.986, 4.052], [4.505, 8.581, 0.496], [11.032, 0.874, 9.136], [2.185, 10.109, 3.056], [2.533, 2.14, 8.805], [8.874, 0.933, 6.251], [6.758, 9.279, 1.628], [10.44, 6.016, 7.238], [8.996, 3.298, 1.545], [6.938, 4.21, 0.094], [3.626, 6.176, 4.172], [0.417, 7.625, 0.719], [4.186, 6.12, 1.554], [10.616, 8.654, 7.665], [6.651, 1.859, 1.248], [7.945, 2.604, 4.513], [1.318, 4.484, 4.973], [4.006, 1.824, 0.365], [8.54, 9.889, 10.831], [4.53, 3.951, 8.4]], "Si": [[7.488, 2.077, 9.042], [7.581, 0.166, 6.771], [8.12, 8.849, 0.809], [5.51, 1.438, 0.164], [0.252, 7.203, 7.816], [9.177, 2.371, 5.512], [0.78, 1.347, 5.059], [10.465, 2.23, 9.672], [6.881, 7.051, 9.891], [4.191, 7.028, 0.2], [1.302, 7.836, 10.493], [2.959, 3.81, 8.695], [3.765, 10.116, 3.423], [0.283, 6.325, 1.646], [10.553, 3.521, 1.299], [7.32, 3.378, 1.358], [3.17, 5.614, 2.691], [1.243, 9.575, 4.292], [4.72, 0.127, 6.155], [2.356, 1.148, 7.512], [7.589, 6.681, 4.967], [4.663, 7.384, 4.622], [6.983, 3.904, 4.305], [5.365, 9.813, 1.07], [9.815, 7.951, 3.251], [1.599, 3.556, 3.683]]}}, "structure_relaxed_by_dft": {"cubic_cell_side_angstrom": 11.094, "positions_angstrom": {"Mg": [[7.068, 10.152, 9.623], [2.476, 5.831, 6.02], [6.055, 8.342, 7.121], [8.53, 5.057, 7.486], [9.024, 8.328, 6.54], [0.635, 4.933, 9.876], [2.277, 2.31, 10.876], [2.93, 8.876, 6.955], [0.396, 10.205, 8.625], [0.246, 4.052, 6.842], [6.039, 4.451, 9.534], [5.419, 2.988, 6.881]], "O": [[2.405, 4.175, 10.182], [7.555, 6.933, 6.54], [4.396, 8.635, 3.643], [5.705, 3.918, 5.263], [4.53, 10.67, 2.123], [10.802, 3.598, 8.859], [2.222, 8.728, 5.196], [6.181, 7.012, 4.226], [8.772, 7.716, 4.524], [11.038, 8.711, 3.816], [7.607, 9.668, 6.618], [2.704, 6.993, 10.646], [9.465, 3.572, 6.461], [7.983, 5.148, 4.619], [7.441, 5.817, 8.978], [4.731, 9.906, 7.022], [2.955, 3.999, 2.849], [6.194, 0.846, 6.132], [0.39, 3.468, 2.573], [0.627, 10.849, 5.03], [6.655, 3.992, 2.701], [2.085, 10.688, 7.627], [6.551, 8.375, 9.022], [0.049, 2.507, 0.104], [4.111, 11.054, 4.664], [10.219, 6.435, 2.752], [7.162, 3.246, 7.95], [9.149, 8.683, 2.024], [8.803, 2.197, 9.869], [1.183, 1.862, 6.559], [5.66, 10.865, 10.936], [1.69, 6.153, 2.374], [10.934, 5.022, 0.665], [4.47, 7.432, 6.209], [3.851, 1.403, 6.797], [7.477, 0.522, 8.362], [2.081, 4.529, 7.538], [10.482, 2.028, 4.635], [0.436, 6.824, 9.423], [5.337, 6.41, 10.295], [6.053, 2.006, 9.813], [1.77, 7.242, 7.246], [1.406, 9.271, 9.929], [7.725, 7.377, 0.114], [1.88, 1.96, 4.049], [4.507, 8.551, 0.497], [11.005, 0.881, 9.081], [2.165, 10.078, 3.035], [2.516, 2.145, 8.8], [8.859, 0.929, 6.235], [6.752, 9.278, 1.628], [10.408, 6.011, 7.203], [8.971, 3.278, 1.554], [6.93, 4.197, 0.079], [3.602, 6.165, 4.167], [0.413, 7.609, 0.727], [4.189, 6.094, 1.555], [10.59, 8.641, 7.64], [6.643, 1.84, 1.231], [7.901, 2.582, 4.492], [1.323, 4.461, 4.964], [3.984, 1.831, 0.366], [8.521, 9.86, 10.779], [4.511, 3.952, 8.38]], "Si": [[7.458, 2.073, 9.008], [7.561, 0.161, 6.742], [8.107, 8.831, 0.807], [5.485, 1.436, 0.155], [0.259, 7.191, 7.789], [9.143, 2.361, 5.48], [0.773, 1.337, 5.048], [10.425, 2.227, 9.633], [6.872, 7.018, 9.868], [4.185, 7.0, 0.2], [1.299, 7.823, 10.467], [2.942, 3.811, 8.689], [3.746, 10.099, 3.412], [0.278, 6.299, 1.641], [10.525, 3.5, 1.297], [7.301, 3.362, 1.348], [3.168, 5.587, 2.686], [1.243, 9.539, 4.285], [4.702, 0.141, 6.142], [2.342, 1.157, 7.504], [7.561, 6.645, 4.949], [4.642, 7.372, 4.609], [6.946, 3.887, 4.279], [5.352, 9.794, 1.067], [9.785, 7.916, 3.249], [1.61, 3.53, 3.677]]}}, "run_times": ["melt and quench on the learned potential PET-MAD-S 1.6 (with VASP's single points, to correct its pressure), 4 runs (100 to 102 atoms): 2,684 to 3,212 s each on 4 vCPUs (Intel Xeon).", "r²SCAN+rVV10 relaxation in VASP, 6 runs (100 to 102 atoms): 186 to 410 s each on 16 vCPUs (AMD EPYC, Intel Xeon).", "r²SCAN response to a field in VASP, 4 runs (100 to 102 atoms): 688 to 1,560 s each on 16 vCPUs (AMD EPYC, Intel Xeon).", "r²SCAN response to a field in VASP (again, by damped steps, as the Born charges had missed their sum rule), 2 runs (102 atoms): 2,142 to 2,446 s each on 16 vCPUs (AMD EPYC).", "r²SCAN+rVV10 force constants in VASP, 4 runs (100 to 102 atoms): 384 to 696 s each on 16 vCPUs (AMD EPYC, Intel Xeon).", "r²SCAN+rVV10 elastic constants in VASP, 6 runs (100 to 102 atoms): 637 to 1,221 s each on 16 vCPUs (AMD EPYC).", "HSE06 levels in VASP, 4 runs (100 to 102 atoms): 139 to 198 s each on 16 vCPUs (AMD EPYC, Intel Xeon).", "r²SCAN optical spectrum in VASP, 4 runs (100 to 102 atoms): 333 to 566 s each on 16 vCPUs (AMD EPYC, Intel Xeon).", "melt and quench on the learned potential PET-MAD-S 1.6, 2 runs (102 atoms): 3,602 to 6,885 s each on 4 vCPUs (AMD EPYC, Intel Xeon)."]}